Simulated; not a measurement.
{"formula": "ScF3", "space_group": "Pm-3m", "property": "relaxed structure and ground state", "method": {"name": "r²SCAN+D4", "program": "dft", "in_general": "The crystal is relaxed with density functional theory in a plane-wave PAW code, using r²SCAN+D4, with spin. That is r²SCAN, a meta-GGA functional, with the D4 correction for dispersion forces. DFT starts from a learned potential's guess (PET-MAD or PET-OMat) where that lies near the starting structure, and from the starting structure too where the guess goes far. A few collinear magnetic orders are tried wherever a moment survives, and the relaxation keeps the starting symmetry unless such an order lowers it. All this is at 0 K, for perfectly ordered crystals, without zero-point energy, spin–orbit coupling or a Hubbard U. D4 adds an attraction between pairs of atoms, whose strength goes by their elements, their numbers of neighbours and their estimated charges, and a term for triples. For many elements the pairs' strength can change abruptly with the number of neighbours, which put steps of up to 40 meV per atom in the energies of their measured crystals as we scaled the cells. Such steps turned up with Be, Na, Mg, K, Ca, Cr, Mn, Fe, Co, Ni, Rb, Sr, Tc, Ru, Pd, In, Sn, Cs, Ba, Eu, Re, Os, Tl and Pb, though seldom with some of them. Smaller ones, of up to about 7 meV per atom, also turned up with some of the other elements, most often Mo and W."}, "values": {"volume_Å3_per_atom": 16.3, "density_g_per_cm3": 2.6, "formation_energy_eV_per_atom": -4.275, "band_gap_eV": 7.01, "least_direct_gap_eV": 7.53, "magnetic_order": "none"}, "structure": {"cell": {"a": 4.025}, "sites": [["Sc", "1a", 0, 0, 0], ["F", "3d", 0.5, 0, 0]], "relaxed_in": "r²SCAN+D4", "starting_structure": "a measured one from the Crystallography Open Database", "before_relaxation": {"space_group": "Pm-3m", "cell": {"a": 4.012}, "sites": [["Sc", "1a", 0, 0, 0], ["F", "3d", 0.5, 0, 0]]}}, "measured": ["Measured at 300 K: a = 4.012 Å (Hu et al., Journal of the American Chemical Society, 2014; COD 4127282). The relaxed volume is 1.0% larger."], "notes_on_the_results": {"notes": ["Relaxed ScF₃: space group Pm-3m, 4 atoms in the primitive cell, 16.30 Å³ per atom, 2.60 g/cm³", "Neighbours: Sc has 6 F at 2.01 Å [ScF₆ octahedron]. F has 2 Sc at 2.01 Å (180° apart).", "Formation energy: −4.275 eV per atom, from hcp Sc (space group P6_3/mmc, ferromagnetic in r²SCAN+D4, unlike the real metal; the moments lower it by about 40 meV per atom) and F₂ molecules.", "Magnetism: no moments survive from a start with parallel spins.", "Band gap (r²SCAN+D4): 7.01 eV, indirect, from R to Γ. The least direct gap is 7.53 eV, at Γ."]}, "run_times": {"this_calculation": ["r²SCAN+D4 single point, 2 runs (4 atoms): 2 s (9×9×9 k-mesh) and 3 s (128 k-points, spin-polarised) on 4 vCPUs (Intel Xeon).", "r²SCAN+D4 relaxation (4 atoms, 128 k-points, 4 steps): 3 s on 4 vCPUs (Intel Xeon).", "r²SCAN+D4 single point with band energies, 2 runs (4 atoms, 128 k-points): 1 s (bands at 4 k-points) and 2 s (bands at 45 k-points) on 4 vCPUs (Intel Xeon).", "Together these used 44 vCPU-seconds."]}}